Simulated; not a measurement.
{"property": "migration barrier, by several methods", "host": "HfZrO4", "host_structure": "ordered ferroelectric", "defect": "interstitial K", "charge": 1, "unpaired_electrons": 0, "definition": "The highest point of the lowest path that was found on which the guest can travel without end in at least one direction, counted from the defect's lowest form (a form is a relaxed local minimum), at a fixed charge and spin. As for diffusion in equilibrium, the path needn't pass through that form, though a guest that starts there has to get out of it first. The guest may take a host atom's site while that atom stays beside it (within 3.3 Å for the lowest form, unless the path has a lower one, and about 4.7 Å on the way, or 0.3 Å more in the larger cell). It leaves out the energy to form the defect, and any trapping at others. That path is r²SCAN's, for travel along [0 0 1]. Only this charge was tried. It needn't be the stable one at a given Fermi level.", "in_every_method": "The structures are r²SCAN's, in fixed supercells on the host's r²SCAN lattice, and the other methods' values are at those. A method shares the doubts of those that it builds on. There is no zero-point, thermal or spin–orbit term, and the two functionals have no added dispersion term. The values are for supercells with no spin polarisation, and a state with opposite moments on two parts of the defect can be lower. A charged cell has a uniform background, and no correction, which would nearly cancel in a barrier.", "check_against_measurements": "The only measured barriers of interstitials in oxides were of H, Li and He in TiO₂, SnO₂ and In₂O₃. The methods agreed far better with each other than with those. The search can miss a lower form or path, which no later method would mend, and a measured barrier can include trapping or be along a harder direction.", "methods": [{"method": "r²SCAN", "program": "dft", "how": "Plane-wave PAW DFT, on the host's r²SCAN lattice, with the supercell fixed and all atoms free. Forms were relaxed from many starts and joined by climbing-image elastic bands, in r²SCAN at 420 eV, in 96 sites with one mean-value k-point. The search then went on from its low forms and hops in 240 sites with the Γ point. In all it took 218 relaxations and 148 bands in r²SCAN. r²SCAN's barrier is from single points on the deciding structures, at 520 eV with one mean-value k-point. Those runs were made earlier, and aren't among the times below.", "known_error": "It missed 5 measured barriers in oxides by 0.42 eV on average (at worst 1.16 too low).", "barrier_eV": 1.6}, {"method": "HSE06", "program": "dft", "how": "r²SCAN's value, plus the change from r²SCAN to HSE06 in self-consistent single points, in 96 sites at 520 eV with one mean-value k-point.", "known_error": "It missed 5 measured barriers in oxides by 0.44 eV on average (at worst 1.17 too low).", "barrier_eV": 1.58}, {"method": "RPA+ on r²SCAN's orbitals", "program": "dft", "how": "r²SCAN's value, plus the change from r²SCAN to exact exchange with random-phase correlation and a local short-range correction, evaluated once on r²SCAN's orbitals. That is for the whole cell of 96 sites at 500 eV, without the cores' correlation, at the one k-point (½, ½, 0).", "known_error": "It missed 5 measured barriers in oxides by 0.47 eV on average (at worst 1.16 too low). Another k-point moved its change by up to 0.24 eV in a test with a small gap, and by 0.03 or less in four others.", "barrier_eV": 1.61, "each_run_with_its_scf": ["46.8 minutes on 32 vCPUs, with 32 GiB", "39.9 minutes on 32 vCPUs, with 32 GiB"]}, {"method": "RPA+ on HSE06's orbitals", "program": "dft", "how": "HSE06's value, plus the change from HSE06 to exact exchange with random-phase correlation and a local short-range correction, evaluated once on HSE06's orbitals. That is for the whole cell of 96 sites at 500 eV, without the cores' correlation, at the one k-point (½, ½, 0).", "known_error": "It missed 5 measured barriers in oxides by 0.47 eV on average (at worst 1.16 too low). Other k-points moved its change by up to 0.05 eV in five hops in Si and Ge.", "barrier_eV": 1.62, "each_run_with_its_scf": ["78.0 minutes on 60 vCPUs, with 47 GiB", "57.8 minutes on 60 vCPUs, with 47 GiB"]}, {"method": "CCSD(T) embedded in RPA+", "program": "dft", "how": "The value in RPA+ on HSE06's orbitals, plus the change when coupled cluster with singles, doubles and perturbative triples replaces it for a region around the defect, in the same cell and at the same k-point. It keeps about 8 to 11 virtual natural orbitals for each occupied one, with an MP2 correction for more. The rest of the crystal stays in RPA+.", "known_error": "It missed 5 measured barriers in oxides by 0.46 eV on average (at worst 1.13 too low). A larger region or more virtual orbitals moved it by up to 0.03 eV in five simple closed-shell hops.", "why_null": "It wasn't run, since a region of whole shells, with all the nearest neighbours of the atoms that change, would have over about 48 occupied orbitals, the limit that was set for these machines' memory.", "barrier_eV": null}], "structures": {"about": "r²SCAN's places in the smaller cell, in Å, of the atoms near the change, at the minimum and then at the saddle, where like atoms are paired by nearness. The saddle needn't lie beside the minimum, so the arrows needn't show a single hop, and an atom's periodic image may be nearer to the guest than the place that is shown.", "unit_cell_ang": [[5.079, 0.0, 0.0], [0.0, 5.051, 0.0], [-0.016, 0.0, 5.266]], "supercell_ang": [[0.032, 0.0, -10.531], [0.016, -10.103, -5.266], [-10.141, 0.0, -5.266]], "atoms": ["K 0.00 0.00 0.00 → -2.58 -1.07 -0.70", "O -1.60 -1.19 -1.27 → -0.41 -1.19 -1.20", "Zr -1.14 -2.38 0.55 → -0.34 -1.81 0.80", "Hf -3.41 -2.11 -1.84 → -3.74 -2.56 -2.29", "O -4.71 -3.05 -3.40 → -4.86 -3.27 -3.69", "O -2.16 -3.07 -3.22 → -2.20 -3.09 -3.39", "O -4.72 -3.46 -0.75 → -4.87 -3.36 -0.85", "O 0.30 -3.07 1.86 → 0.44 -3.23 1.99", "O -3.86 -0.31 -2.63 → -4.04 -0.62 -2.69", "O -2.26 -3.58 -0.62 → -2.37 -3.52 -0.87", "O -2.28 -3.17 2.08 → -2.13 -3.02 1.97", "O -1.75 -0.58 1.39 → -1.68 -0.32 1.33", "Zr -0.98 0.67 -2.37 → -0.66 0.64 -2.23", "O 1.98 -1.30 0.10 → 1.63 -1.28 0.16", "O 0.34 -3.31 -0.75 → 0.33 -3.52 -0.60", "O -4.27 -1.00 -0.16 → -4.72 -0.61 -0.11", "O 0.94 -0.47 2.50 → 0.69 -0.62 2.37", "Hf 1.77 -2.11 -1.85 → 1.55 -2.06 -1.80", "O 0.21 1.95 -1.15 → 0.49 1.54 -0.72", "O 0.95 -0.40 -2.56 → 1.17 -0.29 -2.75", "Hf 2.19 0.49 1.11 → 1.84 0.66 0.90", "O 0.52 1.90 1.71 → 0.41 1.92 1.89", "O -2.12 1.53 -0.59 → -2.13 1.50 -0.61", "Hf -3.41 0.60 0.82 → -3.56 0.85 0.89", "O -4.14 -5.46 -2.72 → -4.06 -5.32 -2.69", "O -1.57 -0.36 -4.03 → -1.56 -0.44 -3.83", "O 0.40 -3.08 -3.41 → 0.33 -3.07 -3.35", "Zr -5.96 -4.44 -2.16 → -6.09 -4.54 -2.17", "Hf -3.43 -4.42 -4.46 → -3.39 -4.53 -4.65", "Zr -0.80 3.01 0.44 → -0.85 2.93 0.47", "O -1.61 -5.40 1.27 → -1.63 -5.42 1.29", "Hf -3.52 -4.51 0.82 → -3.39 -4.36 0.76", "Zr -0.88 0.57 3.12 → -0.96 0.64 3.11", "O 2.86 1.56 -0.50 → 2.98 1.56 -0.55"]}, "run_times": ["r²SCAN single point, in the DFT code, 2 runs (97 atoms): 14 to 15 s each on 16 vCPUs (AMD EPYC).", "HSE06 single point, in the DFT code, 2 runs (97 atoms): 67 to 92 s each on 16 vCPUs (AMD EPYC).", "RPA+ single point on r²SCAN's orbitals, in the DFT code, 2 runs (97 atoms): 2,397 to 2,808 s each on 32 vCPUs (AMD EPYC).", "RPA+ single point on HSE06's orbitals, in the DFT code, 2 runs (97 atoms): 3,470 to 4,680 s each on 60 vCPUs (Intel Xeon)."]}